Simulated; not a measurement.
{"formula": "Cu(HSeO3)2", "space_group": "P2_1/c", "property": "relaxed structure and formation energy", "method": {"name": "r²SCAN+U (U = 3 eV on Cu)", "program": "dft", "known_error": "On oxides, oxysalts and halides of mono- and divalent Cu in our tests, each left out of the fit of its elements' energies, it missed measured formation enthalpies by 0.02 eV per atom on average. Its competing phases and elements may have used one too. Put on one zero, their energies agreed within 0.13 meV per atom in nine of ten, but about one magnetic run in fifty ended in another state."}, "notes": ["A learned potential took the relaxation's first steps, and DFT finished it. No distortion of lower symmetry was looked for, except any that an order of spins or orbitals brings, so the crystal may be unstable against one.", "The hull is built from a list of measured and predicted phases of these elements, in the same method. Most of those were relaxed by a learned potential and then loosely by DFT, which in a few left the potential's cell as it was.", "The energies of the metals with a U, and of O₂, F₂ and Cl₂, each have a shift that is fitted to measured formation enthalpies.", "A label such as O1 counts that element's sites, in the structure's order.", "The formation energy is relative to Cu's fitted energy, H₂ molecules, trigonal Se and O₂'s fitted energy.", "Our list of phases has no other structure of this formula, so none was compared.", "Its gap is called direct or indirect in the zone of the magnetic cell, which is twice as large as the crystal's primitive cell and folds its bands.", "In our tests on ten oxides and oxychlorides of divalent Cu, the gap in r²SCAN with a U missed measured ones by 0.4 eV on average, and was from 1.0 too narrow to 0.4 too wide.", "r²SCAN+U can choose the wrong magnetic order, or give one to a crystal that really has none."], "caution": "Some of these results are doubtful; see the notes after them.", "values": {"formation_energy_eV_per_atom": -0.941, "energy_above_hull_meV_per_atom": 0, "band_gap_eV": 2.65, "gap_is_direct": false, "least_direct_gap_eV": 2.69, "density_g_per_cm3": 3.85, "volume_Å3_per_atom": 12.52, "magnetic_order": "antiferromagnetic", "kind_of_order_is_decided_in_this_method": true, "net_moment_μB_per_formula_unit": 0.0, "dimensions_of_bonding": 3, "is_polar": false, "nearest_neighbours_Å": {"H–O": 1.0, "Se–O": 1.68, "Cu–O": 1.95}, "neighbours": {"Cu": "6 O (2 at 1.95, 2 at 1.97 and 2 at 2.51 Å) [CuO₆ octahedron, uneven bonds]", "H": "1 O at 1.00 Å, facing 1 O at 1.69 Å (O–H···O 178°)", "Se": "3 O (1 at 1.68, 1 at 1.70 and 1 at 1.79 Å) [SeO₃ trigonal pyramid]", "O1": "1 H at 1.69 Å (bonded to another atom), 1 Se at 1.70 Å and 1 Cu at 1.97 Å (Se–O–Cu 116°)", "O2": "1 H at 1.00 Å, 1 Se at 1.79 Å and 1 Cu at 2.51 Å (Se–O–Cu 122°)", "O3": "1 Se at 1.68 Å and 1 Cu at 1.95 Å (Se–O–Cu 119°)"}, "lowest_mixture_of_other_formulas": [{"formula": "Cu(HSeO3)2·2H2O", "space_group": "P2_1/c", "share_of_atoms": 0.515, "formation_energy_eV_per_atom": -0.992, "structure_is_from": "the Materials Project"}, {"formula": "CuSe2O5", "space_group": "C2/c", "share_of_atoms": 0.485, "formation_energy_eV_per_atom": -0.865, "structure_is_from": "the Materials Project"}], "energy_above_that_mixture_meV_per_atom": -11}, "structure": {"cell": {"a": 5.816, "b": 7.346, "c": 8.495, "beta": 130.63}, "sites": [["Cu", "2a", 0, 0, 0], ["H", "4e", 0.0714, 0.0958, 0.6666], ["Se", "4e", 0.3621, 0.6668, 0.2852], ["O", "4e", 0.0813, 0.7368, 0.037], ["O", "4e", 0.1652, 0.0167, 0.7909], ["O", "4e", 0.4207, 0.0499, 0.2448]], "relaxed_in": "r²SCAN+U (U = 3 eV on Cu)", "before_relaxation": {"source": "a calculated one from the Materials Project", "space_group": "P2_1/c", "cell": {"a": 5.844, "b": 7.423, "c": 8.506, "beta": 130.14}, "sites": [["Cu", "2a", 0, 0, 0], ["H", "4e", 0.0639, 0.0981, 0.6623], ["Se", "4e", 0.3615, 0.6649, 0.2841], ["O", "4e", 0.0846, 0.737, 0.0339], ["O", "4e", 0.1575, 0.0173, 0.7869], ["O", "4e", 0.4172, 0.0466, 0.2448]]}}, "notes_on_the_results": {"notes": ["The relaxed crystal is itself among the listed phases, one from the Materials Project, and the Materials Project or the COD lists a sample in its space group.", "Occupations of the d shells' natural orbitals, out of 1 for each spin, with U = 3 eV on Cu: Cu, majority 1.00 × 2, 0.99 × 3 and minority 1.00 × 2, 0.99 × 2, 0.31.", "The electrons with a U may settle in several states, and this is the lowest that a search found in this cell."]}, "run_times": {"relaxation_and_ground_state": ["The learned potential PET-MAD, first guess at the structure, which DFT may not use (22 atoms): 21 s on 4 vCPUs (AMD EPYC).", "r²SCAN+U single point, 6 runs (22 atoms): from 11 s (36 k-points, light settings) to 22 s (36 k-points, spin-polarised) on 4 vCPUs (AMD EPYC), summing to 1.8 min.", "r²SCAN+U single point, 11 runs (spin-polarised, light settings): from 12 s (22 atoms, 36 k-points) to 26 s (44 atoms, 18 k-points) on 16 vCPUs (AMD EPYC), summing to 3.0 min.", "r²SCAN+U search for the lowest filling of the orbitals, 2 runs (spin-polarised, light settings): 25 s (44 atoms, 6 k-points) and 30 s (22 atoms, 12 k-points) on 4 vCPUs (AMD EPYC).", "r²SCAN+U relaxation, 4 runs (spin-polarised): from 30 s (22 atoms, 160 k-points, 2 steps) to 44 s (44 atoms, 80 k-points, 3 steps) on 16 vCPUs (AMD EPYC), summing to 2.3 min.", "r²SCAN+U single point with band energies, 3 runs (44 atoms, 80 k-points, spin-polarised): from 39 s (bands at 8 k-points) to 72 s (bands at 55 k-points) on 16 vCPUs (AMD EPYC), summing to 2.8 min.", "Together these used 2.4 vCPU-hours."]}}